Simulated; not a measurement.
{"formula": "Cu3AsS4", "space_group": "I-42m", "property": "point defect", "of": {"defect": "interstitial Cu"}, "method": {"name": "HSE06 supercell at one k-point, with the atoms held where r²SCAN left them after a search in PBEsol, and corrected for its size", "program": "VASP 6.6.1, with our DFT code for the band gap and the permittivities, and pydefect 0.10.1 for the correction", "known_error": "This sort of defect wasn't checked systematically, but donors' levels deeper than 0.1 eV were 0.3 eV from measured ones on average, and anion vacancies' 0.5 eV; those tests had no host whose gap r²SCAN closes."}, "notes": ["Where Cu has a partly filled d or f shell, its levels are less sure, since its structures and spins are r²SCAN's, and a hybrid too can misplace such a shell.", "Only its likeliest places were calculated, so a lower one may have been missed. Only the nearest neighbours are listed, so longer bonds may be left out.", "The remaining notes are on the crystal's structure and ground state.", "r²SCAN puts Cu's and Ag's filled d levels too high, so such a compound's gap is typically 0.6 to 1.1 eV too narrow, and can close."], "caution": "Some of these results are doubtful; see the notes after them.", "structure": {"cell": {"a": 5.259, "c": 10.481}, "sites": [["Cu", "2a", 0, 0, 0], ["Cu", "4d", 0, 0.5, 0.25], ["As", "2b", 0, 0, 0.5], ["S", "8i", 0.2531, 0.2531, 0.1258]], "relaxed_in": "r²SCAN", "starting_structure": "a calculated one from the Materials Cloud three-dimensional crystals database, as copied in the data set Massive Atomic Diversity"}, "values": {"host_band_gap_eV": 0.73, "stable_charges": [1, 0], "further_charges_may_be_stable": true, "transition_levels": [{"charges": "+1/0", "above_valence_band_eV": null, "below_conduction_band_eV": null}]}, "ground_state": {"method": "r²SCAN", "program": "our DFT code", "energy_above_hull_meV_per_atom": 22, "magnetic_order": "none"}, "notes_on_the_results": {"notes": ["Charges from +3 to −1 were calculated, in a supercell of 48 atoms whose images lie 9.8 Å apart. There, at one mean-value k-point, away from Γ, VASP relaxed nine defect structures with PBEsol, and then, with r²SCAN, the best at each charge that the defect held. A relaxation stops, often at its first step in the second functional, once it is predicted to gain under 4 meV more in the first or 8 meV in the second, and that gain is counted. One that runs out of steps may have up to 50 meV left. The size correction (after Kumagai and Oba) uses a static permittivity of 15.9 to 16.4 by axis, from our DFT code's perturbation theory with r²SCAN. That functional gives this crystal next to no gap, so the permittivity is a rough one, from a coarse k-mesh that avoids the points of high symmetry.", "VASP then ran HSE06 on three of the defect's structures and on the perfect cell, with the atoms held. Those are the states that were stable in r²SCAN or might become so, and the hybrid hasn't tested any other charge. The valence-band top is the perfect cell's highest level, moved by r²SCAN's step from its k-point to the true top, and the gap of 0.7 eV is HSE06's by our DFT code.", "As the Fermi level rises through the gap, the defect's charge goes from +1 to 0. (+1/0) isn't settled: at a charge of 0, not every starting structure settled in the search for a distortion that traps its electron. It isn't known whether the defect can turn negative.", "Counting from the valence-band top, the study from r²SCAN's energies, in the same gap, has (+1/0) not settled.", "At a charge of +1, it has 4 S at 2.36 Å, 4 Cu at 2.61 to 2.65 Å and 2 As at 2.78 Å.", "These further numbers aren't settled. By HSE06's own states, at +1, 0 and −1, (+1/0) lies 0.46 eV inside the conduction band.", "In r²SCAN the crystal's bands meet or nearly do, so its step to the valence-band top is rough."]}, "run_times": {"this_property": ["Our DFT code, r²SCAN single point, 2 runs (8 atoms): 7 s (75 k-points) and 11 s (245 k-points) on 4 vCPUs (AMD EPYC).", "Our DFT code, r²SCAN single point with band energies, 3 runs (8 atoms, 147 k-points): from 12 s (bands at 4 k-points) to 22 s (bands at 90 k-points) on 4 vCPUs (AMD EPYC), summing to 47 s.", "Our DFT code, r²SCAN single point with band energies (8 atoms, 147 k-points, bands at 463 k-points): 17 s on 16 vCPUs (AMD EPYC).", "Our DFT code, HSE06 single point with band energies, 2 runs (8 atoms, 5×5×5 k-mesh): 54 s (bands at 3 k-points) and 58 s (bands at 4 k-points) on 16 vCPUs (AMD EPYC).", "Our DFT code, HSE06 single point (8 atoms, 5×5×5 k-mesh): 28 s on 16 vCPUs (AMD EPYC).", "Our DFT code, r²SCAN DFPT permittivity and Born charges with their ground state (8 atoms, 75 k-points): 3.4 min on 4 vCPUs (AMD EPYC).", "Our DFT code, r²SCAN DFPT Γ-point phonons with their ground state (8 atoms, 75 k-points): 24 min on 4 vCPUs (AMD EPYC).", "pydefect, finite-size charge corrections, 12 runs: 2 to 4 s each on 4 vCPUs, summing to 32 s.", "Its runs, timed or not, include those on the perfect crystal, and the semilocal search for the defect's structures."]}}